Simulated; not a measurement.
{"formula": "CaMnO2Cl", "space_group": "C2/m", "property": "band gap", "method": {"name": "HSE06, without phonons or spin–orbit coupling", "program": "dft", "known_error": "In our tests on 44 magnetic insulators of 3d metals, HSE06 missed the measured gap, mostly an edge of absorption, by 0.7 eV on average, and was usually too wide."}, "notes": ["HSE06's band edges were sought on its k-mesh, at points where the ground state's bands lie at or near their edges, and where its own levels pointed to a narrower gap. So a place that symmetry doesn't fix is usually taken from those bands, and is only rough.", "Excitations within a partly filled d shell can absorb light far below this gap.", "Coordinates of k are in the reciprocal axes of the conventional cell.", "The remaining notes are on the crystal's structure and ground state.", "r²SCAN+U can choose the wrong magnetic order, or give one to a crystal that really has none."], "structure": {"cell": {"a": 9.826, "b": 3.803, "c": 8.922, "beta": 103.35}, "sites": [["Ca", "4i", 0.1034, 0, 0.2939], ["Mn", "4i", 0.3525, 0, 0.9755], ["O", "4i", 0.1947, 0, 0.0682], ["O", "4i", 0.4746, 0, 0.8424], ["Cl", "4i", 0.1641, 0, 0.6212]], "relaxed_in": "r²SCAN+U (U = 1.7 eV on Mn)", "starting_structure": "a calculated one, made by putting other elements into a structure from the Materials Project or the Crystallography Open Database and relaxing it with the learned potential PET-OMat"}, "values": {"band_gap_eV": 2.91, "gap_type": "indirect", "valence_top_at": "near k = (0, 0.14, 0.5)", "conduction_bottom_at": "zone-boundary point k = (1, 0, −0.5)", "least_direct_gap_eV": 3.03, "least_direct_gap_at": "zone-boundary point k = (1, 0, −0.5)", "sizes_of_the_largest_moments_within_atomic_spheres_μB": {"Mn": 3.25}}, "ground_state": {"method": "r²SCAN+U", "program": "dft", "energy_above_hull_meV_per_atom": 13, "band_gap_eV": 1.52, "magnetic_order": "antiferromagnetic"}, "run_times": {"this_property": ["HSE06 single point with band energies (10 atoms, 60 k-points, bands at 5 k-points, spin-polarised): 40 s on 16 vCPUs (AMD EPYC)."]}}